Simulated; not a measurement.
{"formula": "Ba2YInTe5", "space_group": "Cmc2_1", "property": "an insulator's gap by GW with its levels iterated, and r²SCAN's screening held", "method": {"name": "evGW₀, starting from the crystal as relaxed in r²SCAN+rVV10", "program": "VASP 6.6.1; our DFT code", "as_run": ["evGW₀, by VASP on top of our DFT code's G₀W₀, on the structure that r²SCAN+rVV10 relaxed in our DFT code, without spin–orbit coupling or phonons. The levels in G are iterated, while the orbitals and the screening stay r²SCAN's."], "by_quantity": ["band gap, least direct gap: evGW₀"], "in_general": "The quasiparticle levels are put back into the Green's function until they reproduce themselves, while the orbitals and the screening stay r²SCAN's. That suits s and p semiconductors, and fails where r²SCAN's bands are poor. Spin–orbit coupling and phonons are left out. On nine simple solids it missed measured gaps, with phonons' effect removed, by 0.1 eV on average and 0.4 at worst. Our DFT code calculates the first step and VASP the further cycles. Our own scripts extrapolate the first step in plane waves and k-points, add the cycles' change, and interpolate onto denser bands."}, "notes": ["evGW₀, by VASP on top of our DFT code's G₀W₀, on the structure that r²SCAN+rVV10 relaxed in our DFT code, without spin–orbit coupling or phonons. The levels in G are iterated, while the orbitals and the screening stay r²SCAN's."], "structure": {"cell": {"a": 4.545, "b": 20.228, "c": 14.189}, "sites": [["Ba", "4a", 0, 0.1191, 0], ["Ba", "4a", 0, 0.1304, 0.3663], ["Y", "4a", 0, 0.2088, 0.6642], ["In", "4a", 0, 0.444, 0.249], ["Te", "4a", 0, 0.049, 0.6316], ["Te", "4a", 0, 0.2922, 0.0207], ["Te", "4a", 0, 0.3097, 0.3174], ["Te", "4a", 0, 0.3563, 0.681], ["Te", "4a", 0, 0.4956, 0.921]], "relaxed_in": "r²SCAN+rVV10", "starting_structure": "a measured one from the Crystallography Open Database"}, "values": {"band_gap_by_evGW₀_in_eV": 1.9, "least_direct_gap_by_evGW₀_in_eV": 1.9}, "notes_on_the_results": {"notes": ["Band gap by evGW₀: 1.90 eV, direct, at Γ.", "Between the two edge states r²SCAN gives a gap of 1.07 eV, one step of GW from it gives 1.79 and evGW₀ gives 1.90.", "One step keeps only the share Z of the correction, 0.77 at the top and 0.78 at the bottom, and iterating the levels restores part of the rest.", "Convergence: the first step is our DFT code's, extrapolated in its k-mesh and basis, with a remainder that is fitted to higher cutoffs in small cells. What the cycles add to it is VASP's, on 3 k-points with the screening cut off at 100 eV. The numerical error is about ±0.10 eV, its largest part from the first step's extrapolations.", "Spin–orbit coupling narrows r²SCAN's gap by 0.23 eV, which isn't included."], "on_the_method": {"caveats": ["The numerical error is about ±0.10 eV, its largest part from the first step's extrapolations."], "uncertainty_of_the_calculation": {"band gap": "0.1 eV"}}}, "run_times": {"this_calculation": ["Our DFT code, G₀W₀@r²SCAN quasiparticle energies with their ground state, 3 runs (18 atoms): from 70 s (3 k-points, 1,725 bands, 105 eV screening cutoff) to 3.4 min (10 k-points, 1,605 bands, 100 eV screening cutoff) on 16 vCPUs, summing to 6.0 min.", "Our DFT code, G₀W₀@r²SCAN quasiparticle energies with their ground state (18 atoms, 3 k-points, 1,605 bands, 100 eV screening cutoff): 2.5 min on 4 vCPUs (AMD EPYC).", "Our DFT code, G₀W₀@r²SCAN quasiparticle energies with their ground state, 2 runs (18 atoms, 3 k-points): 2.5 min (3,271 bands, 165 eV screening cutoff) and 11 min (6,341 bands, 260 eV screening cutoff) on 60 vCPUs (AMD EPYC).", "Our DFT code, r²SCAN+rVV10 single point with band energies (18 atoms, 20 k-points, bands at 1 k-point): 19 s on 4 vCPUs (AMD EPYC).", "Our DFT code, r²SCAN single point, 2 runs (18 atoms): 39 s (20 k-points) and 40 s (81 k-points) on 4 vCPUs.", "Our DFT code, r²SCAN single point with band energies, 3 runs (18 atoms, 20 k-points): from 23 s (bands at 1 k-point) to 62 s (bands at 4 k-points) on 4 vCPUs, summing to 2.1 min.", "Our DFT code, r²SCAN+SOC single point with band energies (18 atoms, 20 k-points, with a search for the band edges over many further k-points): 3.0 min on 16 vCPUs (Intel Xeon)."]}}